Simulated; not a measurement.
{"formula": "LaBi3Ni4O12", "space_group": "P1", "property": "effective masses", "method": {"name": "r²SCAN+U without spin–orbit coupling or phonons, as the bare bands' conductivity masses, averaged over each edge's carriers at 300 K", "program": "The DFT code and BoltzTraP2 26.3.1"}, "notes": ["A carrier's mass is the harmonic mean over directions.", "The distance to the next band is the least at one k-point, among the states within 0.1 eV of the edge.", "A density-of-states mass is that of one band with both spins which would hold as many carriers.", "The moments are held in their order, which a real crystal may have lost at 300 K. Another order, even of nearly the same energy, can halve or double a heavy mass.", "These masses can depend strongly on the U, and with the same U two codes differed by a quarter in one of our tests. Real carriers in such a crystal may hop as small polarons, which are left out.", "Coordinates of k are in the reciprocal axes of the conventional cell.", "The remaining notes are on the crystal's structure and ground state.", "In our tests on oxides of divalent Mn or Ni, the gap in r²SCAN with a U was mostly too narrow, by up to 1.8 eV.", "r²SCAN+U can choose the wrong magnetic order, or give one to a crystal that really has none."], "caution": "Some of these results are doubtful; see the notes after them.", "values": {"electron_mass_mₑ": 5.9, "electron_masses_by_direction_mₑ": {"at 13° from [011]": 3.9, "at 7° from [01−1]": 5.5, "at 7° from the normal to the bc plane": 14}, "electron_density_of_states_mass_mₑ": 7.0, "effective_density_of_conduction_states_at_300_K_per_cm3": 4.6e+20, "conduction_bottom_at": "near k = (0.23, 0, 0.04)", "distance_to_the_next_conduction_band_of_its_spin_eV": 0.06, "distance_to_the_conduction_bottom_of_the_other_spin_eV": 0.01, "hole_mass_mₑ": 7.7, "hole_masses_by_direction_mₑ": {"at 24° from [01−1]": 6.2, "at 10° from [1−1−1]": 7.2, "at 23° from the normal to the bc plane": 11}, "hole_density_of_states_mass_mₑ": 8.0, "effective_density_of_valence_states_at_300_K_per_cm3": 5.6e+20, "valence_top_at": "near k = (−0.36, 0.48, 0.37)", "distance_to_the_next_valence_band_of_its_spin_eV": 0.21, "distance_to_the_valence_top_of_the_other_spin_eV": 0.02}, "structure": {"cell": {"a": 5.378, "b": 5.646, "c": 7.785, "alpha": 91.7, "beta": 90.21, "gamma": 90.4}, "sites": [["La", "1a", 0.0048, -0.0038, -0.0022], ["Bi", "1a", 0.0214, 0.1122, 0.4763], ["Bi", "1a", 0.4842, 0.6263, 0.4996], ["Bi", "1a", 0.5298, 0.4982, 0.959], ["Ni", "1a", 0.0098, 0.5466, 0.2459], ["Ni", "1a", 0.0154, 0.5573, 0.7394], ["Ni", "1a", 0.5161, 0.0576, 0.2469], ["Ni", "1a", 0.5224, 0.0596, 0.7411], ["O", "1a", 0.1556, 0.5835, 0.9937], ["O", "1a", 0.2071, 0.8526, 0.3026], ["O", "1a", 0.2324, 0.8354, 0.6728], ["O", "1a", 0.3235, 0.3702, 0.3286], ["O", "1a", 0.3511, 0.3811, 0.6958], ["O", "1a", 0.4337, 0.1342, 0], ["O", "1a", 0.6216, 0.9824, 0.4897], ["O", "1a", 0.6919, 0.7078, 0.1632], ["O", "1a", 0.7074, 0.756, 0.8021], ["O", "1a", 0.8093, 0.2847, 0.8188], ["O", "1a", 0.8511, 0.216, 0.224], ["O", "1a", 0.8623, 0.5294, 0.4949]], "relaxed_in": "r²SCAN+U (U = 2.4 eV on Ni)", "starting_structure": "a calculated one from the Materials Project"}, "ground_state": {"method": "r²SCAN+U", "program": "dft", "energy_above_hull_meV_per_atom": 36, "magnetic_order": "ferrimagnetic"}, "notes_on_the_results": {"notes": ["The gap of these bands, 0.94 eV, is well under HSE06's, 1.62, but HSE06 can overstate the gaps of such compounds, so either may be the nearer.", "The remaining notes are on the crystal's structure and ground state.", "Its opposed Ni moments are equal, as in an antiferromagnet, and it counts as ferrimagnetic only because no symmetry relates their sites."], "on_the_method": {"known_error": "We have no test on magnets or on bands as narrow as its electrons' and holes', whose masses depend strongly on the functional and the U, and whose real carriers often hop as small polarons."}}, "run_times": {"this_property": ["r²SCAN+U single point with band energies, 6 runs (20 atoms, 168 k-points, spin-polarised): from 58 s (bands at 2 k-points) to 2.5 min (bands at 320 k-points) on 16 vCPUs (AMD EPYC), summing to 11 min.", "BoltzTraP2, band interpolation and Boltzmann transport (20 atoms, 10 bands, 456 irreducible k-points): 11 s on 4 vCPUs (AMD EPYC).", "Together these used 2.8 vCPU-hours."]}}